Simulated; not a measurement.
{"formula": "RuO2", "space_group": "P2_1/c", "property": "electric field gradients and quadrupole couplings", "method": {"name": "r²SCAN", "program": "dft", "known_error": "In our tests on 74 crystals, none a known magnet or with a U, 83 quadrupole couplings lay typically 10% from the measured ones, but small ones can be far off, and in four salts with nearly degenerate d orbitals Fe's Mössbauer splittings were mostly 1.6 to 3 times too large."}, "notes": ["The gradients are for atoms at rest. Vzz is the tensor's principal value of largest size. A coupling is the size of eQVzz/h, for the isotope's tabulated quadrupole moment Q (Stone, IAEA, INDC(NDS)-0833, 2021). A site's number counts its element's sites in the structure's order.", "The gradients are those of the magnetic state, whose order, uneven filling of the orbitals or slight distortion can give a site a gradient or an asymmetry that the structure's symmetry forbids. Where it makes a site's atoms differ, the largest is given. An NQR line leaves out the hyperfine field of that order, which would split it.", "The remaining notes are on the crystal's structure and ground state.", "Without a U, r²SCAN can turn an insulating oxide or halide with moments into a metal.", "r²SCAN can give a metal moments that are too large, or that the real one lacks, and can choose the wrong order."], "caution": "Some of these results are doubtful; see the notes after them.", "values": {"sites": {"Ru": {"Vzz_1e21_V_per_m2": 10.5, "asymmetry": 0.86, "isotope": "101Ru", "quadrupole_coupling_size_MHz": 116, "highest_NQR_line_MHz": 31.5}, "O1": {"Vzz_1e21_V_per_m2": -7.4, "asymmetry": 0.29, "Vzz_axis": "at 76° to its shortest bond (to Ru)", "isotope": "17O", "quadrupole_coupling_size_MHz": 4.58, "highest_NQR_line_MHz": 1.35}, "O2": {"Vzz_1e21_V_per_m2": -8.26, "asymmetry": 0.33, "Vzz_axis": "at 82° to its shortest bond (to Ru)", "isotope": "17O", "quadrupole_coupling_size_MHz": 5.11, "highest_NQR_line_MHz": 1.5}}}, "structure": {"cell": {"a": 4.921, "b": 4.493, "c": 5.547, "beta": 95.49}, "sites": [["Ru", "4e", 0.2349, 0.0057, 0.1266], ["O", "4e", 0.085, 0.7257, 0.8793], ["O", "4e", 0.4154, 0.2174, 0.8696]], "relaxed_in": "r²SCAN", "starting_structure": "a calculated one from the Open Quantum Materials Database"}, "ground_state": {"method": "r²SCAN", "program": "dft", "energy_above_hull_meV_per_atom": 42, "magnetic_order": "antiferromagnetic"}, "notes_on_the_results": {"notes": ["By Löwdin's projections, O1's p orbital along the axis of Vzz holds 1.70 electrons, and the two across it 1.55 each on average; O2's p orbital along the axis of Vzz holds 1.74 electrons, and the two across it 1.56 each on average. These counts move charge from anions to cations, so they compare only between sites with like neighbours, and to about 0.03 electron. In our tests an imbalance of under 0.2 electron followed the gradient poorly.", "At Ru, a coarser mesh of k-points may change the gradient by up to a quarter, or by 0.04 × 10²¹ V/m² where it is small.", "Where the asymmetry is near 1, Vzz's sign and axis say little.", "The remaining notes are on the crystal's structure and ground state.", "The crystal lies 42 meV per atom above another structure of this formula, a measured one (COD 9007541) in space group P4_2/mnm.", "The ground state leaves out spin–orbit coupling, which is strong on Ru, and can change or remove the moments, and with them the order and any gap."]}, "run_times": {"this_property": ["r²SCAN single point with electric field gradients, 2 runs (12 atoms, spin-polarised): 95 s (720 k-points) and 2.8 min (1,440 k-points) on 16 vCPUs (AMD EPYC).", "r²SCAN single point (12 atoms, 720 k-points, spin-polarised): 1.8 min on 16 vCPUs (AMD EPYC).", "Together these used 99 vCPU-minutes."]}}